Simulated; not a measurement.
{"formula": "V2Br3Cl", "space_group": "C2/m", "property": "magnetic ordering temperature, exchange couplings and magnons", "method": {"name": "r²SCAN+U+rVV10 (U = 1 eV on V) fit to collinear orders' energies, with a classical Monte Carlo", "program": "The DFT code and UppASD 6.0.2", "known_error": "On oxides and fluorides with a U it was mostly too low, and came within a quarter of the measured ordering temperature for 7 of 9 in our first test but only 1 of 11 in a second, where it gave 0.1 to 2 times the measured one, and it was far too high for a ferromagnetic iodide."}, "notes": ["The couplings are from the energies of collinear orders, with the relaxed crystal held. 16 runs were made, in cells of up to 24 atoms. The k-meshes have 18 to 36 points.", "The Curie–Weiss temperature is much rougher than an ordering temperature, and can have the wrong sign where couplings compete.", "A coupling's neighbours are the number of such pairs that an atom of its first site has, on average.", "The model lacks the coupling between spins two steps apart along a row of neighbours that repeats every 3.77 Å. Where other fits of ours had such a coupling, it made 23 of 149 otherwise stable orders unstable, so a spiral isn't ruled out for the crystal.", "With the same couplings, quantum spins S would have mean-field and Curie–Weiss temperatures (S + 1)/S times as large as these classical ones.", "With a U the couplings and magnons may still be too strong. Classical spins order too low, which can hide that in the temperature.", "An element's sites are numbered as they come in the structure.", "The remaining notes are on the crystal's structure and ground state.", "A non-collinear magnetic order, of which none was calculated, may be lower.", "In our tests on five chlorides and bromides, the gap in r²SCAN with a U was up to 1.5 eV too narrow.", "r²SCAN+U+rVV10 can choose the wrong magnetic order, or give one to a crystal that really has none."], "caution": "Some of these results are doubtful; see the notes after them.", "structure": {"cell": {"a": 16.271, "b": 3.765, "c": 12.76, "beta": 130.21}, "sites": [["V", "4i", 0.2488, 0, 0.1264], ["V", "4i", 0.252, 0, 0.6277], ["Br", "4i", 0.1244, 0, 0.1906], ["Br", "4i", 0.3721, 0, 0.554], ["Br", "4i", 0.3718, 0, 0.0599], ["Cl", "4i", 0.1444, 0, 0.7053]], "relaxed_in": "r²SCAN+U+rVV10 (U = 1 eV on V)", "starting_structure": "a calculated one from the Alexandria database"}, "values": {"neel_temperature_K": 22, "mean_field_temperature_K": 89, "curie_weiss_temperature_K": -151, "model_keeps_the_order": true, "magnon_bandwidth_meV": 20, "fastest_magnon_speed_km_per_s": 9.3, "mean_spins_with_what_they_induce_μB": {"V1": 3.0, "V2": 3.0}, "chief_couplings": [{"pair": "V1–V2", "distance_Å": 3.67, "neighbours": 2, "spins": "opposed", "J_meV": -8.1}, {"pair": "V1–V2", "distance_Å": 6.36, "neighbours": 1, "spins": "parallel", "J_meV": -0.4}, {"pair": "V1–V2", "distance_Å": 6.4, "neighbours": 1, "spins": "parallel", "J_meV": -0.33}, {"pair": "V2–V2", "distance_Å": 3.73, "neighbours": 2, "spins": "opposed", "J_meV": -8.8}, {"pair": "V2–V2", "distance_Å": 3.77, "neighbours": 2, "spins": "parallel", "J_meV": -5.0}, {"pair": "V1–V1", "distance_Å": 3.76, "neighbours": 2, "spins": "opposed", "J_meV": -5.8}, {"pair": "V1–V1", "distance_Å": 3.76, "neighbours": 2, "spins": "parallel", "J_meV": -2.3}]}, "ground_state": {"method": "r²SCAN+U+rVV10", "program": "dft", "energy_above_hull_meV_per_atom": 6, "magnetic_order": "antiferromagnetic"}, "notes_on_the_results": {"notes": ["They are fitted to E = −Σ J e·e over pairs of unit vectors, so a positive J favours parallel spins. There are 8 couplings, out to 6.5 Å, which take in those of longer bonds. Of the couplings, 1 is too small to tell from none, and taken as none. The fit has no separate term for 2 bonds within that reach, the shortest at 6.47 Å, so their couplings are either missing or taken in by others. The fit misses the energies by 0.03 meV per spin, where those energies span 31 meV per spin.", "All of one atom's couplings add up to: V1 +22.5, V2 +23.2 meV. In such a sum each counts as positive where it favours this order. In the model, parallel spins lie 31 meV per spin above this order, with the structure held.", "In the model this order is stable against every small turn, so no spiral, canting or other order lies lower.", "In one direction its order has next to no stiffness, since its layers or chains are hardly coupled or since couplings cancel, and a lone layer or chain of such spins never quite orders. So the Monte Carlo's figure is only an estimate: the temperature at which the order spreads across the finite sample that was simulated, or across one of its layers. Whether and where the real crystal orders would depend on its anisotropy and on quantum fluctuations, which are left out.", "The magnons are from linear spin-wave theory without anisotropy. The long waves' speed in the slowest direction couldn't be settled."]}, "run_times": {"this_property": ["r²SCAN+U+rVV10 single point, 4 runs (12 atoms, 36 k-points, spin-polarised): 27 to 43 s each on 4 vCPUs (Intel Xeon), summing to 2.4 min.", "r²SCAN+U+rVV10 single point, 12 runs (24 atoms, spin-polarised): from 5 s to 26 s (both of those: 18 k-points) on 16 vCPUs, summing to 2.8 min.", "UppASD, classical Heisenberg Monte Carlo temperature scan with the model's ground state and spin waves (4 spins and 16 couplings per cell, supercells of some thousands of spins): 20 s on 16 vCPUs (Intel Xeon).", "Together these used 60 vCPU-minutes."]}}